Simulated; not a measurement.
{"formula": "RuP4", "space_group": "P-1", "property": "an insulator's gap by GW with its levels iterated, and r²SCAN's screening held", "method": {"name": "evGW₀, starting from the crystal as relaxed in r²SCAN", "program": "VASP 6.6.1; our DFT code", "as_run": ["evGW₀, by VASP on top of our DFT code's G₀W₀, on the structure that r²SCAN relaxed in our DFT code, without spin–orbit coupling or phonons. The levels in G are iterated, while the orbitals and the screening stay r²SCAN's."], "by_quantity": ["band gap, least direct gap: evGW₀"], "in_general": "The quasiparticle levels are put back into the Green's function until they reproduce themselves, while the orbitals and the screening stay r²SCAN's. That suits s and p semiconductors, and fails where r²SCAN's bands are poor. Spin–orbit coupling and phonons are left out. On nine simple solids it missed measured gaps, with phonons' effect removed, by 0.1 eV on average and 0.4 at worst. Our DFT code calculates the first step and VASP the further cycles. Our own scripts extrapolate the first step in plane waves and k-points, add the cycles' change, and interpolate onto denser bands."}, "notes": ["evGW₀, by VASP on top of our DFT code's G₀W₀, on the structure that r²SCAN relaxed in our DFT code, without spin–orbit coupling or phonons. The levels in G are iterated, while the orbitals and the screening stay r²SCAN's."], "values": {"band_gap_by_evGW₀_in_eV": 1.66, "least_direct_gap_by_evGW₀_in_eV": 1.84}, "structure": {"cell": {"a": 4.732, "b": 7.17, "c": 7.548, "alpha": 111.1, "beta": 90.37, "gamma": 100.52}, "sites": [["Ru", "1a", 0, 0, 0], ["Ru", "2i", 0.0587, 0.6265, 0.3291], ["P", "2i", 0.1787, 0.1616, 0.7849], ["P", "2i", 0.2059, 0.7042, 0.8759], ["P", "2i", 0.273, 0.4272, 0.4508], ["P", "2i", 0.3409, 0.914, 0.5625], ["P", "2i", 0.3912, 0.1691, 0.2316], ["P", "2i", 0.4016, 0.6317, 0.0993]], "relaxed_in": "r²SCAN", "starting_structure": "a measured one from the Crystallography Open Database"}, "notes_on_the_results": {"notes": ["Band gap by evGW₀: 1.66 eV, indirect, from a point near k = (−0.23, 0.37, 0.23) to a point near k = (−0.18, 0.06, 0.36). At their nearest, the two edges' k-points lie 0.28 Å⁻¹ apart. The least direct gap is 1.84 eV, at a point near k = (−0.22, 0.29, 0.22). Here k is in the reciprocal axes of the conventional cell.", "Between the two edge states r²SCAN gives a gap of 1.30 eV, one step of GW from it gives 1.63 and evGW₀ gives 1.66.", "One step keeps only the share Z of the correction, 0.77 at the top and 0.77 at the bottom, and iterating the levels restores part of the rest.", "Convergence: the first step is our DFT code's, extrapolated in its k-mesh and basis, with a remainder that is fitted to higher cutoffs in small cells. What the cycles add to it is VASP's, on 12 k-points with the screening cut off at 100 eV. The numerical error is about ±0.09 eV, its largest part from the first step's extrapolations."], "on_the_method": {"caveats": ["The numerical error is about ±0.09 eV, its largest part from the first step's extrapolations."], "uncertainty_of_the_calculation": {"band gap": "0.09 eV"}}}, "run_times": {"this_calculation": ["Our DFT code, G₀W₀@r²SCAN quasiparticle energies with their ground state, 4 runs (15 atoms): from 11 s (2 k-points, 586 bands, 100 eV screening cutoff) to 26 s (12 k-points, 586 bands, 100 eV screening cutoff) on 4 vCPUs (AMD EPYC), summing to 78 s.", "Our DFT code, G₀W₀@r²SCAN quasiparticle energies with their ground state, 2 runs (15 atoms): 21 s (2 k-points, 2,283 bands, 260 eV screening cutoff) and 38 s (32 k-points, 586 bands, 100 eV screening cutoff) on 16 vCPUs.", "Our DFT code, r²SCAN single point with band energies (15 atoms, 45 k-points, bands at 16 k-points): 7 s on 4 vCPUs (AMD EPYC)."]}}